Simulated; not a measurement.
{"material": "A free film of tetragonal (P4₂/nmc) HfO2 with (112) faces, 8 layers of cations thick, at +3% biaxial strain, bare", "series": ["A free film of tetragonal (P4₂/nmc) HfO2 with (112) faces, 8 layers of cations thick, bare. What changes is the strain.", "A free film of HfO2 with faces that come from the fluorite cube's {110}, 8 layers of cations thick, at +3% biaxial strain, bare. What changes is the phase and its face.", "A free film of a compound in the phase tetragonal (P4₂/nmc) with (112) faces, 8 layers of cations thick, at +3% biaxial strain, bare. What changes is the compound."], "method": "Plane-wave PAW DFT in VASP 6.6.1, with static nuclei and a 600 eV cutoff, on a neutral periodic film of Hf16O32 with 14 Å of vacuum and a dipole correction. It was cut from the crystal's r²SCAN+rVV10 structure (indexed on a cell of 3.565, 3.565 and 5.157 Å at 90.0°, 90.0° and 90.0°), with a face of 5.193 × 7.429 Å at 90.0°. Energies are on a 2×1 k-mesh that is shifted off Γ. Levels are on a 2×2 one with Γ, which can miss a band's edge, and so are HSE06's energies, as differences from r²SCAN+rVV10's. One-shot HSE06 is HSE06's energy and levels on r²SCAN+rVV10's orbitals, without self-consistency. There is no vibrational energy, substrate or electrode. The learned potential PET-MAD, with an electrostatic term of ours, relaxed 265 arrangements of a face on 1 cut between the layers of cations, with the inside held, and then 34 whole films. It also relaxed 36 starts made from the forms that like films take at another thickness or strain, in a smaller cell or in a like compound. This film comes from such a start. With steps from PET-MAD, r²SCAN+rVV10 relaxed 10 structures, and this is the lowest that keeps the phase. The others ended -0.05, -0.05, -0.14, -0.28, -0.29, -0.48, -1.15, -1.27 and -1.31 eV from it. No larger cell was searched, and no other phase unless this film or a like one fell into it. Every atom was free, with no symmetry. The other functionals' values are single points on that structure and on its crystal's. By our own marks, a film keeps its phase if at most a twentieth of its middle layers' bonds break, as few are new, and as vectors they lie within 0.3 Å of the crystal's on average, and keep 40% of the differences between their lengths. A bond that moves by over 1.2 Å counts as broken.", "known_errors": ["r²SCAN+rVV10's bare surface energies, as means over Wulff shapes, against 17 measured on oxides, nearly all by calorimetry on powders: 28% off on average (our mark is 25%), and 7 are too large in size; the changes between them are 79% off (mark 50%), and 37 of 49 go the right way. This missed our marks. The measurements disagree too: monoclinic ZrO2 has 3.45 J/m² by its heat of solution (Radha et al., 2009), and 1.93 by that of adsorbing water (Drazin and Castro, 2015).", "r²SCAN+rVV10's shifts of the outer atoms, against 18 from diffraction on TiO2, Al2O3, MgO and ZnO: 64% off on average (our mark is 40%), and 12 are too large in size; 16 of 18 have the right sign. This missed our marks.", "The crystals' ionisation energies in HSE06, one-shot or self-consistent, against 9 from photoemission on oxides and GaN: 7% off on average (our mark is 10%), and 3 are too large in size; the changes between them are 71% off (mark 50%), and 24 of 27 go the right way. This missed our marks.", "A search with twice the effort, from another seed, found a lower form, by over 0.02 J/m², in 0 of 40 bare films that keep their phase. The largest gain was 0.00 J/m², or 0% of their mean surface energy.", "The records give the forms so found, but a film with no such start may have missed as much.", "In PBEsol, Quantum ESPRESSO's energies for each area differ from VASP's by 1.1% on average, in 82 of our bare films.", "On average over the 348 of our bare HfO2 films that had both, one-shot HSE06 differs from self-consistent HSE06 by 0.3% in the energy for each area, +0.05 eV (+0.6%) in the ionisation energy and +0.13 eV (+2.5%) in the gap.", "Another code, our DFT code, with its own PAW files, puts the polar, antipolar and tetragonal crystals' r²SCAN+rVV10 energies over the monoclinic's within 2.1 meV per cation of VASP's, and within 3.5%."], "doubts": ["Some of these results are doubtful; see the notes after them."], "thickness_at_the_crystal's_density_nm": 1.4, "r²SCAN+rVV10_phase": "Of the 96 bonds that its middle has as cut, it has broken 4, and it has made 0 new. As vectors they lie 0.29 Å from the crystal's, and have 83% of the differences between their lengths. The coordination there is 6.3. So it keeps its phase. It is only metastable, as another film that was found lies 1.31 eV a cell (82 meV per cation) lower in r²SCAN+rVV10, at the same lattice. Of the 96 bonds that that one's middle has as cut, it has broken 24, and it has made 0 new. As vectors they lie 0.66 Å from the crystal's, and have 147% of the differences between their lengths. The coordination there is 5.9. So it has left its phase, as it was cut. Of the compound's crystals that we calculated, each turned and strained to fit, the nearest to its middle is non-polar orthorhombic (Pbcn), with the atoms a root-mean-square 0.08 Å off, and the next is polar orthorhombic (Pca2₁), at 0.41 Å.", "energies": {"about": "The film's energy over that of its crystal under the same strain, for the area of its two faces, so it's their mean.", "surface_energy_J_per_m2": {"r²SCAN+rVV10": 1.965, "r²SCAN": 1.728, "PBEsol": 1.597, "LDA": 1.775, "one-shot HSE06": 1.582, "HSE06": 1.578, "spread_as_percent_of_the_main_value": 20}, "the_compound's_usual_phase": "monoclinic (P2₁/c)", "the_film's_energy_over_that_phase's_crystal_meV_per_cation": {"r²SCAN+rVV10": 767.4, "r²SCAN": 704.9, "PBEsol": 659.1, "LDA": 721.6, "one-shot HSE06": 672.1, "HSE06": 670.4}, "its_own_crystal's_part_of_that_meV_per_cation": {"r²SCAN+rVV10": 176.0, "r²SCAN": 184.7, "PBEsol": 178.5, "LDA": 187.4, "one-shot HSE06": 196.1, "HSE06": 195.5}}, "r²SCAN+rVV10_stress": {"about": "The film's stress beyond its crystal's, as the mean of its two faces. It's positive where a face would shrink, and x is along the cell's first axis.", "surface_stress_N_per_m": {"xx": -5.48, "yy": 1.2, "xy": -0.03}, "the_crystal's_own_GPa": {"xx": 12.35, "yy": 1.0, "xy": 0.05}}, "levels_eV": {"the_top's_vacuum_over_the_bottom's": {"r²SCAN+rVV10": -0.01, "r²SCAN": -0.01, "PBEsol": -0.01, "LDA": -0.01, "HSE06": -0.01}, "about_the_edges": "Against the vacuum beside each face. The film's own edges are its last filled and first empty levels, wherever in the film they lie. The crystal's edges are those of the bulk, placed by the mean potential at the middle layers' cations, so they leave out surface states and confinement.", "the_film's_own_edges": {"r²SCAN+rVV10": {"top": {"ionisation_energy": 5.95, "electron_affinity": 1.73}, "bottom": {"ionisation_energy": 5.96, "electron_affinity": 1.74}, "gap": 4.22}, "one-shot HSE06": {"top": {"ionisation_energy": 6.69, "electron_affinity": 1.44}, "bottom": {"ionisation_energy": 6.7, "electron_affinity": 1.45}, "gap": 5.25}, "HSE06": {"top": {"ionisation_energy": 6.62, "electron_affinity": 1.51}, "bottom": {"ionisation_energy": 6.62, "electron_affinity": 1.52}, "gap": 5.1}}, "the_crystal's_edges": {"r²SCAN+rVV10": {"top": {"ionisation_energy": 6.28, "electron_affinity": 1.28}, "bottom": {"ionisation_energy": 6.29, "electron_affinity": 1.29}, "gap": 5.0}, "one-shot HSE06": {"top": {"ionisation_energy": 7.01, "electron_affinity": 0.76}, "bottom": {"ionisation_energy": 7.02, "electron_affinity": 0.76}, "gap": 6.25}, "HSE06": {"top": {"ionisation_energy": 6.95, "electron_affinity": 0.81}, "bottom": {"ionisation_energy": 6.96, "electron_affinity": 0.82}, "gap": 6.15}}}, "r²SCAN+rVV10_structure": {"about": "Coordinations are Hoppe's effective ones, with their weighted bond lengths. An anion's charge is Bader's, with its hydrogens'. A face's anions are those down to 1.2 Å under its outer layer of cations.", "space_group_within_0.05_A": "P2_1/c", "its_cut_leaves_two_like_faces": true, "the_crystal": {"coordination": 6.3, "bond_A": 2.135, "bader_charge_e": 2.67, "anions": ["8 O on 4 cations at 2.24 Å, -1.33 e"]}, "layers_of_cations_from_the_top": {"coordination": [4.9, 7.4, 6.7, 5.9, 5.9, 6.7, 7.4, 4.9], "bond_A": [2.028, 2.196, 2.126, 2.11, 2.111, 2.126, 2.196, 2.028], "bader_charge_e": [2.56, 2.68, 2.66, 2.65, 2.65, 2.66, 2.68, 2.56]}, "spacings_between_them_A": [1.335, 1.905, 1.699, 1.747, 1.699, 1.907, 1.335], "their_changes_from_the_crystal's_percent": [-23.7, 9.0, -2.8, -0.1, -2.8, 9.0, -23.7], "each_face's_anions_and_any_foreign_ones_inside": {"top": ["2 O on 2 cations at 1.99 Å, -1.25 e", "2 O on 3 cations at 2.11 Å, -1.33 e"], "bottom": ["2 O on 2 cations at 1.99 Å, -1.25 e", "2 O on 3 cations at 2.11 Å, -1.33 e"]}, "cell_A": [[5.193, 0.0, 0.0], [0.0, 7.429, 0.0], [0.0, 0.0, 26.5]], "fractional_positions": {"O": "0.6621 0.1545 0.7349; 0.3351 0.6543 0.7349; 0.1693 0.0707 0.7236; 0.8281 0.5707 0.7236; 0.7375 0.8650 0.6718; 0.2599 0.3651 0.6718; 0.2465 0.8202 0.6540; 0.7509 0.3200 0.6540; 0.8142 0.6189 0.6057; 0.1836 0.1189 0.6056; 0.6671 0.0514 0.5956; 0.3305 0.5515 0.5955; 0.7400 0.3593 0.5401; 0.2580 0.8591 0.5401; 0.2237 0.3166 0.5261; 0.7741 0.8168 0.5261; 0.7236 0.1049 0.4740; 0.2741 0.6046 0.4740; 0.2398 0.0623 0.4599; 0.7580 0.5623 0.4599; 0.1675 0.3699 0.4045; 0.8306 0.8702 0.4045; 0.3141 0.8026 0.3945; 0.6838 0.3026 0.3944; 0.7471 0.6016 0.3460; 0.2515 0.1013 0.3460; 0.2382 0.5564 0.3282; 0.7605 0.0565 0.3282; 0.3288 0.8508 0.2763; 0.6699 0.3509 0.2763; 0.1629 0.2671 0.2651; 0.8360 0.7670 0.2651", "Hf": "0.0466 0.8117 0.7194; 0.9507 0.3116 0.7194; 0.4778 0.0977 0.6690; 0.5196 0.5976 0.6690; 0.0337 0.3749 0.5971; 0.9640 0.8749 0.5971; 0.4587 0.0982 0.5330; 0.5391 0.5983 0.5330; 0.9589 0.3233 0.4671; 0.0391 0.8232 0.4670; 0.5338 0.0467 0.4030; 0.4642 0.5466 0.4029; 0.0201 0.8239 0.3310; 0.9784 0.3238 0.3310; 0.5474 0.6100 0.2807; 0.4514 0.1098 0.2806"}}, "notes_on_the_results": {"doubts": ["Any faces with which it leaves its phase are passed over, so its faces needn't be those that it has at other thicknesses.", "No barrier towards the lower film was calculated, so this one may only rest on a shoulder on the way there."]}, "run_times": ["a crystal's r²SCAN+rVV10 relaxation in VASP, with steps from PET-MAD, 6 runs (12 atoms): 264 to 519 s each on 8 vCPUs (AMD EPYC).", "a crystal's r²SCAN+rVV10 relaxation in VASP, with steps from PET-MAD, 4 runs (12 to 24 atoms): 415 to 524 s each on 16 vCPUs (AMD EPYC, Intel Xeon).", "a search of the faces with the learned potential PET-MAD, 2 runs (48 atoms): 153 to 332 s each on 16 vCPUs (AMD EPYC, Intel Xeon).", "a film's r²SCAN+rVV10 relaxation in VASP, with steps from PET-MAD, 11 runs (48 atoms): 438 to 2,187 s each on 16 vCPUs (AMD EPYC, Intel Xeon).", "relaxations with the learned potential PET-MAD, 4 runs (48 atoms): 92 to 124 s each on 8 vCPUs (AMD EPYC, Intel Xeon).", "a film's single points in VASP, in r²SCAN+rVV10, r²SCAN, PBEsol and the LDA, with Bader's charges by critic2 (48 atoms): 499 s on 16 vCPUs (Intel Xeon).", "a film's one-shot HSE06 single point in VASP, after one in r²SCAN+rVV10 (48 atoms): 550 s on 16 vCPUs (Intel Xeon).", "a film's HSE06 single point in VASP, after one in r²SCAN+rVV10 (48 atoms): 3,260 s on 32 vCPUs (Intel Xeon).", "a crystal's single points in VASP, in r²SCAN+rVV10, r²SCAN, PBEsol and the LDA, with Bader's charges by critic2, 3 runs (12 atoms): 172 to 288 s each on 8 vCPUs (AMD EPYC, Intel Xeon).", "a crystal's one-shot HSE06 single point in VASP, after one in r²SCAN+rVV10, 4 runs (12 atoms): 135 to 199 s each on 8 vCPUs (AMD EPYC).", "a crystal's HSE06 single point in VASP, after one in r²SCAN+rVV10, 4 runs (12 atoms): 577 to 984 s each on 32 vCPUs (AMD EPYC).", "a crystal's single points in VASP, in r²SCAN+rVV10, r²SCAN, PBEsol and the LDA, with Bader's charges by critic2 (12 atoms): 176 s on 16 vCPUs (AMD EPYC)."]}